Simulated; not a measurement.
{"formula": "La8IrPd2", "space_group": "C2/m", "property": "magnetic ground state among collinear orders", "method": {"name": "r²SCAN", "program": "dft", "known_error": "On metals with no moment on V to Ni or in an f shell in our tests, it told rightly whether a magnet has a net moment or is an antiferromagnet in 4 of 7, gave moments to 7 of 18 that have no magnetic order, and made weak magnets' moments several times too large. Its competing phases and elements may have used any of our builds. Put on one zero, their energies agreed within 0.13 meV per atom in nine of ten, but about one magnetic run in fifty ended in another state."}, "notes": ["The moments are spins alone, and a site's is that within a sphere whose radius is about 0.4 of its atom's shortest bond.", "A label such as La1 counts that element's sites, in the structure's order.", "The values with spin–orbit coupling rest on a further run, with no atom moved and the spins started along c. All the others leave it out.", "The polarisation is averaged over about 0.1 eV."], "caution": "Some of these results are doubtful; see the notes after them.", "structure": {"cell": {"a": 19.152, "b": 4.059, "c": 9.334, "beta": 94.17}, "sites": [["La", "4i", 0.0943, 0, 0.5348], ["La", "4i", 0.1538, 0, 0.9769], ["La", "4i", 0.277, 0, 0.6653], ["La", "4i", 0.4895, 0, 0.7909], ["Ir", "2a", 0, 0, 0], ["Pd", "4i", 0.3313, 0, 0.2607]], "relaxed_in": "r²SCAN", "starting_structure": "a calculated one from the Alexandria database"}, "values": {"magnetic_order": "ferromagnetic", "kind_of_order_is_decided_in_this_method": false, "net_moment_μB_per_formula_unit": 1.38, "magnetisation_T": 0.044, "site_moments_μB": {"La1": 0.12, "La2": 0.07, "La3": -0.06, "La4": 0.08}, "spin_polarisation_at_fermi_level_percent": 7, "with_spin_orbit": {"net_spin_moment_μB_per_formula_unit": 1.33}, "without_it_on_the_same_k_points": {"net_spin_moment_μB_per_formula_unit": 1.37}, "list_of_orders": [{"order": "parallel spins", "energy_meV_per_magnetic_atom": 0}, {"order": "parallel spins on La1 with La3 opposed", "energy_meV_per_magnetic_atom": 1.7}, {"order": "weak moments", "energy_meV_per_magnetic_atom": 3.2}, {"order": "parallel spins with another filling of the orbitals", "energy_meV_per_magnetic_atom": 9.1}]}, "ground_state": {"method": "r²SCAN", "program": "dft", "energy_above_hull_meV_per_atom": 35}, "notes_on_the_results": {"notes": ["By their coarse meshes of k-points, the list's energies can be several meV off.", "The magnetic order is undecided, since the lowest states are too close to rank with confidence. One of them has a net moment of 0.6 μB per formula unit, and the values are for another. DFT often gives a metal weak moments that the real one lacks, so this one's may not be real.", "No state is clearly lower than this one, of those found from 14 collinear starts. The list's distances and energies, per La, are from rougher runs with fewer k-points, on the structure relaxed from parallel spins. With the two compared states relaxed and with the full k-points, the best other state, which has no moments, lies 13.2 meV per La higher. The list leaves out the state without moments, which lies at +18.9. One rougher run, whose opposed spins are slight within the atomic spheres, ended 3.7 meV per La above parallel spins, and isn't counted among the other states. So parallel spins may lead by less or not at all."]}}